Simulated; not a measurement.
{"formula": "Fe5Pd7", "space_group": "C2/m", "property": "relaxed structure and formation energy", "method": {"name": "r²SCAN", "program": "dft", "known_error": "On magnetic metals in our tests, it missed measured formation enthalpies by 0.08 eV per atom and volumes by 2% on average. Its competing phases and elements may have used one too. Put on one zero, their energies agreed within 0.13 meV per atom in nine of ten, but about one magnetic run in fifty ended in another state."}, "notes": ["The hull is built from a list of measured and predicted phases of these elements, in the same method. Most of those were relaxed by a learned potential and then loosely by DFT, which in a few left the potential's cell as it was.", "In our tests the cohesive energies of 22 transition metals missed by 0.4 eV per atom on average, and a compound carries its elements' errors in proportion.", "The states at the Fermi level are averaged over about 0.1 eV.", "A label such as Fe1 counts that element's sites, in the structure's order.", "The formation energy is relative to ferromagnetic bcc Fe and fcc Pd (ferromagnetic in r²SCAN, unlike the real metal; the moments lower that metal by about 10 meV per Pd atom).", "Our list of phases has no other structure of this formula, so none was compared.", "r²SCAN puts the magnetic metals Cr, Fe and Co too low in energy beside many of their compounds, so one that has been made can seem unstable, most of all where that element is among its competing phases. In our tests, the formation energies of CoSb, Co₂P, Zr₂Co, HfCo₂, FeGe, FeSi and Cr₃Si lay about 0.1 to 0.2 eV per atom above measured ones, but those of Pt's alloys with Cr or Fe (CrPt₃, FePt, FePt₃ and Fe₃Pt) lay about as far below.", "r²SCAN can give a metal moments that are too large, or that the real one lacks, and can choose the wrong order."], "structure": {"cell": {"a": 13.51, "b": 2.786, "c": 9.222, "beta": 104.72}, "sites": [["Fe", "2a", 0, 0, 0], ["Fe", "4i", 0.1752, 0, 0.5181], ["Fe", "4i", 0.2587, 0, 0.2459], ["Pd", "2d", 0, 0.5, 0.5], ["Pd", "4i", 0.0801, 0, 0.7553], ["Pd", "4i", 0.3357, 0, 0.9889], ["Pd", "4i", 0.3971, 0, 0.7285]], "relaxed_in": "r²SCAN", "before_relaxation": {"source": "a calculated one from the Alexandria database", "space_group": "C2/m", "cell": {"a": 13.706, "b": 2.787, "c": 9.211, "beta": 103.81}, "sites": [["Fe", "2a", 0, 0, 0], ["Fe", "4i", 0.1755, 0, 0.5181], ["Fe", "4i", 0.2584, 0, 0.2474], ["Pd", "2d", 0, 0.5, 0.5], ["Pd", "4i", 0.0809, 0, 0.7546], ["Pd", "4i", 0.3352, 0, 0.9893], ["Pd", "4i", 0.3992, 0, 0.7305]]}}, "values": {"formation_energy_eV_per_atom": -0.109, "energy_above_hull_meV_per_atom": 34, "cohesive_energy_eV_per_atom": 4.44, "band_gap_eV": 0.0, "states_at_fermi_level_per_eV_per_atom": 0.63, "unenhanced_sommerfeld_coefficient_mJ_per_K2_per_mol_of_atoms": 1.48, "density_g_per_cm3": 10.13, "volume_Å3_per_atom": 13.99, "magnetic_order": "ferromagnetic", "kind_of_order_is_decided_in_this_method": true, "net_moment_μB_per_formula_unit": 17.78, "dimensions_of_bonding": 3, "is_polar": false, "nearest_neighbours_Å": {"Fe–Fe": 2.55, "Fe–Pd": 2.59, "Pd–Pd": 2.71}, "neighbours": {"Fe1": "10 Pd (4 at 2.60, 2 at 2.74 and 4 at 2.89 Å) and 2 Fe at 2.79 Å [cuboctahedron]", "Fe2": "7 Fe (4 at 2.55, 2 at 2.79 and 1 at 3.00 Å) and 5 Pd (2 at 2.63, 2 at 2.71 and 1 at 2.80 Å)", "Fe3": "5 Fe (2 at 2.55, 2 at 2.79 and 1 at 3.00 Å) and 7 Pd (4 at 2.59, 2 at 2.62 and 1 at 2.82 Å) [cuboctahedron]", "Pd1": "8 Pd (4 at 2.71, 2 at 2.79 and 2 at 2.80 Å) and 4 Fe at 2.71 Å [cuboctahedron]", "Pd2": "4 Fe (2 at 2.59, 1 at 2.74 and 1 at 2.80 Å) and 8 Pd (2 at 2.71, 2 at 2.73 and 4 at 2.79 Å) [cuboctahedron]", "Pd3": "5 Fe (2 at 2.60, 2 at 2.62 and 1 at 2.82 Å) and 7 Pd (3 at 2.73, 2 at 2.75 and 2 at 2.79 Å) [cuboctahedron]", "Pd4": "6 Fe (2 at 2.59, 2 at 2.63 and 2 at 2.89 Å) and 6 Pd (1 at 2.73, 4 at 2.79 and 1 at 2.80 Å)"}, "lowest_mixture_of_other_formulas": [{"formula": "FePd2", "space_group": "I4/mmm", "share_of_atoms": 0.8, "formation_energy_eV_per_atom": -0.161, "structure_is_from": "Alexandria"}, {"formula": "Fe3Pd", "space_group": "P4/nmm", "share_of_atoms": 0.2, "formation_energy_eV_per_atom": -0.07, "structure_is_from": "our own calculations"}], "energy_above_that_mixture_meV_per_atom": 34}, "notes_on_the_results": {"notes": ["DFT reaches this structure both by itself and after a learned potential has taken the relaxation's first steps. No distortion of lower symmetry was looked for, except any that an order of spins or orbitals brings, so the crystal may be unstable against one.", "The relaxed crystal is itself among the listed phases, one from Alexandria."]}, "run_times": {"relaxation_and_ground_state": ["The learned potential PET-OMat, first guess at the structure, which DFT may not use (12 atoms): 12 s on 4 vCPUs (AMD EPYC).", "r²SCAN single point, 23 runs: from 13 s (12 atoms, 60 k-points, spin-polarised) to 3.1 min (24 atoms, 300 k-points, spin-polarised) on 4 vCPUs, summing to 27 min.", "r²SCAN single point, 13 runs (spin-polarised): from 7 s (12 atoms, 240 k-points, light settings) to 2.2 min (24 atoms, 120 k-points, light settings) on 16 vCPUs, summing to 8.1 min.", "r²SCAN single point (48 atoms, 80 k-points, spin-polarised, light settings): 5 s on one H100 GPU.", "r²SCAN relaxation, 3 runs (spin-polarised): from 5 s (12 atoms, 540 k-points, 4 steps) to 8 s (24 atoms, 300 k-points, 5 steps) on one H100 GPU, summing to 17 s.", "r²SCAN relaxation, 3 runs (spin-polarised): from 19 s (12 atoms, 120 k-points, 5 steps) to 92 s (24 atoms, 135 k-points, 8 steps) on 16 vCPUs (AMD EPYC), summing to 2.9 min.", "r²SCAN single point (12 atoms, 240 k-points, spin-polarised, light settings): 65 s on 4 vCPUs (AMD EPYC 9R45).", "r²SCAN single point (24 atoms, 150 k-points, spin-polarised, light settings): 87 s on 16 vCPUs (AMD EPYC).", "r²SCAN single point with band energies, 2 runs (12 atoms, 540 k-points, spin-polarised): 1.9 min (bands at 215 k-points) and 2.8 min (bands at 216 k-points) on 4 vCPUs (Intel Xeon 6975P-C).", "Together these used 5.5 vCPU-hours and 22 s of an H100."]}}